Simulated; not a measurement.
{"formula": "Y3Bi5O12", "space_group": "I-43m", "property": "refractive index and optical absorption", "method": {"name": "r²SCAN by independent particles, moved to HSE06's gap, without excitons, local fields, phonons or spin–orbit coupling", "program": "dft", "known_error": "In our tests on 54 crystals with direct gaps over 1.2 eV, it missed the refractive index measured below the gap by 3% on average, while Abbe numbers were about a quarter too high, and absorption near the edge was often only half the measured."}, "notes": ["If p, d or f levels of Bi form a band edge, spin–orbit coupling mixes them, which can brighten a weak or forbidden transition, though not one that parity forbids.", "The onsets share the error of HSE06's gap. In our tests on 150 semiconductors to which it gave 1 to 4 eV, HSE06 missed the measured gap by 0.3 eV on average, and was up to about 1 eV too narrow in ionic ones.", "Coordinates of k are in the reciprocal axes of the conventional cell.", "The remaining notes are on the crystal's structure and ground state.", "With spin–orbit coupling a gap in r²SCAN is usually too narrow, so it needn't be nearer the real one than the gap without."], "caution": "Some of these results are doubtful; see the notes after them.", "values": {"refractive_index_at_long_wavelengths": 2.18, "electronic_permittivity": 4.73, "refractive_index_at_589_nm": 2.26, "abbe_number": 18, "onset_of_direct_absorption_at_1_per_μm_eV": 3.89, "onset_above_band_gap_eV": 0.0, "onset_of_direct_absorption_at_10_per_μm_eV": 3.98, "direct_absorption_at_589_nm_per_μm": 0, "efficiency_of_an_ideal_solar_cell_0.5_μm_thick_by_direct_absorption_percent": 0.1}, "structure": {"cell": {"a": 10.988}, "sites": [["Y", "12d", 0.25, 0.5, 0], ["Bi", "8c", 0.2387, 0.2387, 0.2387], ["Bi", "12e", 0.282, 0, 0], ["O", "24g", 0.1052, 0.1052, 0.3976], ["O", "24g", 0.1379, 0.1379, 0.6541]], "relaxed_in": "r²SCAN", "starting_structure": "a guess, made by putting other elements into another crystal's structure, and relaxing or resizing it with learned potentials"}, "ground_state": {"method": "r²SCAN", "program": "dft", "energy_above_hull_meV_per_atom": 0, "magnetic_order": "none"}, "notes_on_the_results": {"notes": ["Every transition is moved up by 0.63 eV, which makes the least direct gap 3.89 eV, as in HSE06. That is also its band gap.", "The transition across r²SCAN's least direct gap, at a point near k = (0.24, 0.22, 0.22), is weak: its Kane energy 2|p|²/m is 0.24 eV, as a mean over polarisations. The first transition at that point whose mean Kane energy is 1 eV or more lies 0.37 eV higher. But absorption is strong just above that gap, so the transition across the least direct gap doesn't describe the edge.", "Up to 11 eV, the mean ε₂, smoothed, has peaks of 5.6 at 5.7 eV, 5.5 at 6.3 eV, 6.8 at 7.7 eV and 3.5 at 9.8 eV.", "Spin–orbit coupling, which is left out, narrows the least direct gap by 0.08 eV, and may move the onsets by as much.", "The remaining notes are on the crystal's structure and ground state.", "The ground state's band edges weren't searched for again with spin–orbit coupling, so its gap with that may be too wide.", "Without spin–orbit coupling, a wide gap in r²SCAN of an oxide of Bi is typically within about 10% of the measured edge of absorption."]}, "run_times": {"this_property": ["HSE06 single point with band energies (40 atoms, 2×2×2 k-mesh, bands at 4 k-points): 2.0 min on 16 vCPUs (AMD EPYC).", "r²SCAN single point with independent-particle optics (40 atoms, 3×3×3 k-mesh, 164 empty bands): 3.9 min on 16 vCPUs (AMD EPYC).", "r²SCAN single point with independent-particle optics (40 atoms, 3×3×3 k-mesh, 1 k-point for the optics, 97 empty bands): 64 s on 4 vCPUs (AMD EPYC).", "Together these used 98 vCPU-minutes."]}}